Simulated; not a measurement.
{"formula": "CaIn4Ga2", "space_group": "P4/nbm", "property": "relaxed structure and formation energy", "method": {"name": "r²SCAN", "program": "dft", "known_error": "On alloys and other crystals with few anions or none in our tests, it missed measured formation enthalpies by 0.05 eV per atom and volumes by 1.5% on average. Its competing phases and elements may have used any of our builds. Put on one zero, their energies agreed within 0.13 meV per atom in nine of ten, but about one magnetic run in fifty ended in another state."}, "notes": ["The hull is built from a list of measured and predicted phases of these elements, in the same method. Most of those were relaxed by a learned potential and then loosely by DFT, which in a few left the potential's cell as it was.", "The states at the Fermi level are averaged over about 0.1 eV.", "The formation energy is relative to fcc Ca, tetragonal In and α-Ga.", "Our list of phases has no other structure of this formula, so none was compared."], "values": {"formation_energy_eV_per_atom": -0.272, "energy_above_hull_meV_per_atom": 14, "cohesive_energy_eV_per_atom": 2.75, "band_gap_eV": 0.0, "states_at_fermi_level_per_eV_per_atom": 0.29, "unenhanced_sommerfeld_coefficient_mJ_per_K2_per_mol_of_atoms": 0.69, "density_g_per_cm3": 6.16, "volume_Å3_per_atom": 24.61, "magnetic_order": "none", "dimensions_of_bonding": 3, "is_polar": false, "nearest_neighbours_Å": {"Ga–Ga": 2.44, "In–Ga": 2.79, "Ca–In": 3.37}, "neighbours": {"Ca": "8 In (4 at 3.37 and 4 at 3.87 Å) and 8 Ga at 3.44 Å", "In": "2 Ga at 2.79 Å, 5 In (1 at 2.86 and 4 at 3.26 Å) and 2 Ca at 3.37 and 3.87 Å [3 more In at 3.75 to 3.82 Å]", "Ga": "1 Ga at 2.44 Å, 4 In at 2.79 Å and 4 Ca at 3.44 Å"}, "lowest_mixture_of_other_formulas": [{"formula": "In", "space_group": "Cmce", "share_of_atoms": 0.429, "formation_energy_eV_per_atom": -0.019, "lies_below_the_elements_reference": true, "structure_is_by_analogy": true}, {"formula": "CaGa4", "space_group": "I4/mmm", "share_of_atoms": 0.357, "formation_energy_eV_per_atom": -0.422, "structure_is_from": "the Materials Project"}, {"formula": "CaIn2", "space_group": "P6_3/mmc", "share_of_atoms": 0.214, "formation_energy_eV_per_atom": -0.594, "structure_is_from": "the Materials Project"}], "energy_above_that_mixture_meV_per_atom": 14}, "structure": {"origin_choice": 2, "cell": {"a": 6.429, "c": 8.337}, "sites": [["Ca", "2c", 0.75, 0.25, 0], ["In", "8m", 0.0436, 0.9564, 0.3355], ["Ga", "4g", 0.25, 0.25, 0.1466]], "relaxed_in": "r²SCAN", "before_relaxation": {"source": "a calculated one, made by putting other elements into a structure from the Materials Project or the Crystallography Open Database and relaxing it with the learned potential PET-OMat", "space_group": "P4/nbm", "origin_choice": 2, "cell": {"a": 6.466, "c": 8.451}, "sites": [["Ca", "2c", 0.75, 0.25, 0], ["In", "8m", 0.0671, 0.9329, 0.3418], ["Ga", "4g", 0.25, 0.25, 0.1463]]}}, "notes_on_the_results": {"notes": ["DFT reaches this structure both by itself and after a learned potential has taken the relaxation's first steps. No distortion of lower symmetry was looked for, except any that an order of spins or orbitals brings, so the crystal may be unstable against one.", "No moments survive from a start with parallel spins.", "Its electrons could fill whole bands, but these overlap the next by at least 1.57 eV."]}, "run_times": {"relaxation_and_ground_state": ["The learned potential PET-MAD, first guess at the structure, which DFT may not use (14 atoms): 13 s on 4 vCPUs (AMD EPYC).", "r²SCAN single point, 5 runs (14 atoms): from 14 s (96 k-points, light settings) to 31 s (256 k-points) on 4 vCPUs (Intel Xeon), summing to 1.9 min.", "r²SCAN relaxation (14 atoms, 108 k-points, 8 steps): 15 s on 16 vCPUs (Intel Xeon).", "r²SCAN relaxation (14 atoms, 54 k-points, 5 steps): 24 s on 4 vCPUs (Intel Xeon).", "r²SCAN single point with band energies (14 atoms, 150 k-points, bands at 85 k-points): 17 s on 16 vCPUs (Intel Xeon).", "Together these used 18 vCPU-minutes."]}}